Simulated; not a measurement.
{"material": "MoN on GaN(000-1)", "family": "contacts to nitride semiconductors", "design": {"semiconductor": "GaN", "face": "(000-1)", "contact": "MoN"}, "name": "MoN on GaN(000-1)", "semiconductor": "GaN", "semiconductor_face": "(000-1)", "contact": "MoN", "contact_structure": "rock salt", "contact_space_group": "Fm-3m", "spin": "none, so any magnetic order is left out", "terminating_element": null, "segregated_element": null, "method": "Periodic cells of alternating semiconductor and contact, each with two interfaces and its own orientation of the contact, which takes the strain. The learned potential PET-MAD chose each cell's endings and arrangement. Our DFT code then relaxed all but the semiconductor's middle in r²SCAN (PAW, 480 eV). A barrier joins r²SCAN's Fermi level to the bulk's HSE06 band edges through the electrostatic potential in that middle, with spin–orbit coupling in the valence edge. It is the named face's, and the interface energy is the mean of that face's and the opposite one's. The interface energy is against the bulk semiconductor and a bulk supercell of the strained contact that is free to distort, at the chemical potentials given, which are in the middle of any range that is left free, and against the pure element for any added atoms. That supercell has the area in which the cell was searched, and is at least 8 Å thick. The interface energy with no reservoir has each cell at the potentials that favour it least, of those that the two crystals allow. A relaxation has settled once its forces are under 0.12 eV/Å and the next step promises under 0.03 eV, or once they are under 0.35 eV/Å and two steps have gained under 0.03 eV.", "check_against_measurements": {"summary": "This method failed its comparison with measurements on such contacts. Against published electron barriers of 13 contacts on GaN and AlN, it was 1.16 eV off (root mean square), though studies of n-type and p-type layers differ by more than that among themselves. Within one study, the difference between two contacts was 1.00 eV off, which is worse than the 0.42 eV of predicting none. AlGaN₂, BN, most compounds and interface energies are unchecked. That comparison came before the search was made to favour stoichiometric faces, and a rerun of most of its cases was still worse than predicting none. The calculated gaps of GaN and AlN are 3.15 and 5.61 eV, against a measured 3.43 (Liu et al., MRS Proceedings) and 6.02 (Physical Review B 82, 075208, 2010). So these values are this method's, and aren't known to be a real contact's.", "properties": {}}, "notes": ["on this polar face the barrier is rough, as the potential's slope in the semiconductor's middle is followed in a straight line to the face", "every interface is clean and at 0 K; the search lets the outer 3 to 4 Å of each crystal mix, which for a reactive metal can take up most or all of the contact, as that may be only 11 Å thick", "the search is short and can miss the lowest arrangement, and the barriers have no image lowering or band bending", "the k-mesh is shifted to leave out the zone's centre, so states at a band's very edge aren't sampled; a negative barrier means that the Fermi level lies in the band, and its size is rough", "VASP supplied the band edges' small steps from the k-mesh to the true extrema, and the spin–orbit shift", "the search could add or remove outer atoms, so the element that meets the contact needn't be the one that usually ends this face"], "caution": "Some of these results are doubtful; see the notes after them.", "electron_barrier_eV": 1.38, "hole_barrier_eV": 1.77, "hse06_band_gap_eV": 3.15, "interface_energy_J_per_m2": -0.12, "interface_energy_with_no_reservoir_J_per_m2": -0.04, "values_are": "means over the cells", "cells_without_a_result": 0, "barrier_standard_error_eV": 0.27, "barrier_standard_error_is": "from the 0.27 eV by which such a contact's cells usually scatter", "chemical_potentials_against_the_elements_eV": {"Ga": -1.22, "N": -0.08, "Mo": -0.08}, "cells": [{"contact_face": "(111)", "contact_strains_percent": [4.3, 4.3], "area_angstrom2": 26.4, "formula": "Ga23Mo19N45", "electron_barrier_eV": 1.38, "hole_barrier_eV": 1.77, "interface_energy_J_per_m2": -0.12, "rough_electron_barrier_at_the_opposite_face_eV": 0.47, "k_mesh": [6, 6, 1], "largest_force_eV_per_angstrom": 0.103, "relaxation_settled": true, "thickest_mixed_layer_angstrom": 0.0, "contact_atoms": 37, "contact_atoms_over_3.6_angstrom_from_the_semiconductors": 22, "structure_from_the_learned_potential": {"lattice_angstrom": [[4.783, 2.761, 0.0], [-4.783, 2.761, 0.0], [1.602, -0.142, 37.586]], "species": ["N", "N", "N", "Mo", "Mo", "Mo", "N", "N", "N", "Mo", "Mo", "Mo", "N", "N", "N", "Ga", "Ga", "Ga", "N", "N", "N", "Ga", "Ga", "Ga", "N", "N", "N", "Ga", "Ga", "Ga", "N", "N", "N", "Ga", "Ga", "Ga", "N", "N", "N", "Ga", "Ga", "Ga", "N", "N", "N", "Ga", "Ga", "Ga", "N", "N", "N", "Ga", "Ga", "Ga", "N", "N", "N", "Ga", "Ga", "N", "N", "N", "Mo", "N", "N", "N", "Mo", "Mo", "Mo", "N", "N", "N", "Mo", "Mo", "Mo", "N", "N", "N", "Mo", "Mo", "Mo", "N", "N", "N", "Mo", "Mo", "Mo"], "cartesian_positions_angstrom": [[-0.019, 1.25, -14.973], [-1.751, 3.644, -14.799], [1.75, 3.656, -14.806], [0.004, 4.362, -13.645], [-1.384, 1.19, -13.348], [1.377, 1.198, -13.362], [-0.003, 2.576, -12.595], [3.034, 2.2, -12.374], [-3.04, 2.213, -12.378], [-0.0, 0.17, -11.159], [1.402, 2.511, -10.988], [-1.404, 2.51, -10.986], [-0.002, 3.743, -10.111], [3.114, 3.604, -10.017], [-3.116, 3.606, -10.016], [0.001, 3.696, -8.129], [3.178, 3.67, -8.065], [-3.176, 3.67, -8.065], [0.0, -0.003, -7.469], [1.577, 2.758, -7.464], [-1.576, 2.758, -7.464], [-1.587, 2.761, -5.501], [0.001, -0.004, -5.502], [1.588, 2.761, -5.501], [-3.187, 3.679, -4.881], [3.187, 3.679, -4.881], [0.0, 3.682, -4.873], [-3.188, 3.682, -2.917], [3.188, 3.682, -2.917], [0.0, 3.682, -2.917], [-1.594, 2.761, -2.277], [0.0, 0.0, -2.277], [1.594, 2.761, -2.277], [-1.594, 2.761, -0.32], [0.0, 0.0, -0.32], [1.594, 2.761, -0.32], [-3.188, 3.682, 0.32], [3.188, 3.682, 0.32], [0.0, 3.682, 0.32], [-3.188, 3.682, 2.277], [3.188, 3.682, 2.277], [0.0, 3.682, 2.277], [-1.594, 2.761, 2.917], [0.0, 0.0, 2.917], [1.594, 2.761, 2.917], [-1.593, 2.764, 4.855], [0.001, 0.003, 4.854], [1.595, 2.764, 4.855], [-3.192, 3.682, 5.517], [3.192, 3.682, 5.518], [0.0, 3.688, 5.518], [0.0, 3.655, 7.441], [-1.619, 0.939, 7.44], [1.62, 0.939, 7.44], [0.0, 0.003, 8.155], [-1.596, 2.765, 8.098], [1.594, 2.765, 8.098], [-1.598, 2.77, 10.052], [1.597, 2.771, 10.052], [1.557, 0.912, 10.536], [-1.558, 0.912, 10.535], [-0.001, 3.717, 10.543], [4.783, 2.762, 10.148], [0.0, -0.069, 13.113], [1.716, 2.9, 13.184], [-1.721, 2.898, 13.187], [-1.356, 1.124, 13.852], [-0.0, 3.489, 13.844], [1.349, 1.122, 13.851], [0.008, 3.88, 15.783], [-1.735, 0.923, 15.792], [1.706, 0.898, 15.789], [-0.008, 1.893, 15.994], [3.186, 1.904, 16.953], [-3.2, 1.903, 17.096], [0.07, 0.211, 18.04], [1.453, 2.838, 18.048], [-1.531, 2.708, 18.05], [-0.168, 3.824, 19.089], [1.765, 1.091, 19.07], [-1.579, 0.782, 19.085], [-0.054, 1.98, 20.362], [-3.192, 1.996, 20.227], [3.208, 1.895, 20.515], [0.211, -0.297, 21.761], [1.583, 2.921, 21.573], [-1.787, 2.474, 21.742]]}, "structure_relaxed_in_r2scan": {"lattice_angstrom": [[4.783, 2.761, 0.0], [-4.783, 2.761, 0.0], [1.614, 0.289, 37.353]], "species": ["N", "N", "N", "Mo", "Mo", "Mo", "N", "N", "N", "Mo", "Mo", "Mo", "N", "N", "N", "Ga", "Ga", "Ga", "N", "N", "N", "Ga", "Ga", "Ga", "N", "N", "N", "Ga", "Ga", "Ga", "N", "N", "N", "Ga", "Ga", "Ga", "N", "N", "N", "Ga", "Ga", "Ga", "N", "N", "N", "Ga", "Ga", "Ga", "N", "N", "N", "Ga", "Ga", "Ga", "N", "N", "N", "Ga", "Ga", "N", "N", "N", "Mo", "N", "N", "N", "Mo", "Mo", "Mo", "N", "N", "N", "Mo", "Mo", "Mo", "N", "N", "N", "Mo", "Mo", "Mo", "N", "N", "N", "Mo", "Mo", "Mo"], "cartesian_positions_angstrom": [[-0.037, 1.208, -14.942], [-1.725, 3.625, -14.806], [1.716, 3.586, -14.788], [-0.016, 4.346, -13.653], [-1.391, 1.159, -13.292], [1.367, 1.192, -13.374], [-0.002, 2.601, -12.522], [3.075, 2.133, -12.357], [-3.015, 2.238, -12.383], [0.014, 0.111, -11.184], [1.452, 2.548, -11.036], [-1.445, 2.517, -10.995], [0.001, 3.674, -10.091], [3.18, 3.615, -10.004], [-3.174, 3.643, -10.021], [-0.0, 3.695, -8.132], [3.184, 3.675, -8.067], [-3.184, 3.68, -8.08], [0.003, -0.002, -7.464], [1.582, 2.763, -7.463], [-1.584, 2.764, -7.466], [-1.589, 2.763, -5.507], [0.001, -0.004, -5.504], [1.589, 2.762, -5.505], [-3.187, 3.681, -4.878], [3.188, 3.681, -4.879], [-0.0, 3.682, -4.871], [-3.188, 3.682, -2.917], [3.188, 3.682, -2.917], [0.0, 3.682, -2.917], [-1.594, 2.761, -2.277], [0.0, 0.0, -2.277], [1.594, 2.761, -2.277], [-1.594, 2.761, -0.32], [0.0, 0.0, -0.32], [1.594, 2.761, -0.32], [-3.188, 3.682, 0.32], [3.188, 3.682, 0.32], [0.0, 3.682, 0.32], [-3.188, 3.682, 2.277], [3.188, 3.682, 2.277], [0.0, 3.682, 2.277], [-1.594, 2.761, 2.917], [0.0, 0.0, 2.917], [1.594, 2.761, 2.917], [-1.594, 2.761, 4.878], [-0.0, -0.0, 4.864], [1.594, 2.761, 4.878], [-3.195, 3.678, 5.506], [3.195, 3.678, 5.505], [0.0, 3.688, 5.505], [-0.0, 3.727, 7.462], [-1.555, 0.897, 7.462], [1.555, 0.898, 7.462], [0.0, -0.001, 8.175], [-1.595, 2.761, 8.051], [1.594, 2.762, 8.052], [-1.596, 2.774, 9.962], [1.595, 2.775, 9.964], [1.58, 0.926, 10.486], [-1.58, 0.926, 10.488], [-0.001, 3.688, 10.507], [4.783, 2.766, 10.608], [0.009, -0.007, 12.707], [1.729, 3.005, 13.045], [-1.757, 2.989, 13.048], [-1.278, 1.253, 13.676], [-0.018, 3.63, 13.681], [1.286, 1.267, 13.676], [0.011, 4.289, 15.59], [-1.73, 1.243, 15.614], [1.716, 1.232, 15.623], [-0.005, 2.284, 15.84], [3.202, 2.243, 16.747], [-3.204, 2.216, 16.814], [0.066, 0.557, 17.88], [1.394, 3.101, 17.862], [-1.474, 3.003, 17.815], [-0.169, 4.19, 18.846], [1.829, 1.387, 18.828], [-1.636, 1.112, 18.854], [-0.093, 2.26, 20.197], [-3.195, 2.319, 19.999], [3.21, 2.195, 20.258], [0.24, 0.133, 21.514], [1.593, 3.314, 21.366], [-1.782, 2.842, 21.492]]}}], "notes_on_the_results": {"notes": ["at this strain the contact's ideal crystal is unstable, and distorts in the cell as it does in the bulk; the interface energy is rough, since a thin film needn't distort just as that bulk does, and each 0.03 eV an atom between them is worth about 0.3 J/m², or 34% of a typical 1 J/m²", "a negative interface energy may mean that the two crystals gain by reacting, or may come from where a free chemical potential was put in its range. The barrier is that of the arrangements found, and another search could give a different one", "the search could add or remove atoms at the chemical potentials given, as if from a reservoir, and the interface energy includes what that gained; had the two crystals been their only source, with pure elements left over, the same cells would give −0.04 J/m², or less if those elements reacted in turn", "the learned potential has this contact's own cell up to 44% from r²SCAN's, so its choice of cells is less sure"]}, "run_times": ["structure search with the learned potential PET-MAD, 2 runs (87 to 203 atoms): 504 to 997 s each on 16 vCPUs (AMD EPYC).", "r²SCAN relaxation in our DFT code (87 atoms): 552 s on 16 vCPUs (Intel Xeon).", "r²SCAN single point in our DFT code (87 atoms): 375 s on 16 vCPUs (AMD EPYC).", "relaxation of the strained bulk contact with the learned potential PET-MAD (2 atoms): 15 s on 4 vCPUs (AMD EPYC).", "relaxations of a shaken bulk supercell with the learned potential PET-MAD (24 atoms): 31 s on 16 vCPUs (Intel Xeon).", "r²SCAN relaxation of a bulk supercell of the contact in our DFT code (24 atoms): 60 s on 16 vCPUs (AMD EPYC).", "r²SCAN single point of a bulk supercell of the contact in our DFT code, 2 runs (24 atoms): 17 to 21 s each on 16 vCPUs (AMD EPYC).", "r²SCAN single points of the bulk references in our DFT code (2 atoms): 6 s on 16 vCPUs (AMD EPYC)."]}